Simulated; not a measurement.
{"formula": "La3ScS6", "space_group": "P2_1/m", "property": "spin–orbit splittings at the band edges", "method": {"name": "r²SCAN with spin–orbit coupling", "program": "dft", "known_error": "In our tests on 11 semiconductors with no atom heavier than tellurium, r²SCAN's split-off energies were typically 5% under the measured ones (in Carrier and Wei, arXiv:cond-mat/0403409), while its gaps are usually too narrow, and its spin splittings have had only one test against measurement (Sakano et al., arXiv:1205.3005)."}, "notes": ["The bands, and so the gap, were made self-consistent with spin–orbit coupling, with no atom moved.", "The crystal has an inversion, which with time reversal keeps every level twofold, so no band's spins are split.", "The remaining notes are on the crystal's structure and ground state.", "The gap in r²SCAN+rVV10 is typically 20 to 30% too narrow, by our tests."], "caution": "The crystal's structure or ground state is in some doubt; see the notes after the results.", "values": {"r²SCAN_gap_without_the_coupling_eV": 1.42, "r²SCAN_gap_with_the_coupling_eV": 1.42, "valence_top_at": "Γ", "conduction_bottom_at": "Γ", "valence_spin_splitting_meV": 0, "valence_spin_splitting_coefficient_α_eV_Å": 0, "conduction_spin_splitting_meV": 0, "conduction_spin_splitting_coefficient_α_eV_Å": 0}, "structure": {"cell": {"a": 10.96, "b": 4.061, "c": 11.634, "beta": 107.09}, "sites": [["La", "2e", 0.033, 0.25, 0.167], ["La", "2e", 0.4398, 0.25, 0.2925], ["La", "2e", 0.8076, 0.25, 0.4833], ["Sc", "2e", 0.3506, 0.25, 0.9205], ["S", "2e", 0.026, 0.25, 0.3974], ["S", "2e", 0.1322, 0.25, 0.9625], ["S", "2e", 0.3957, 0.25, 0.5518], ["S", "2e", 0.5782, 0.25, 0.9121], ["S", "2e", 0.6946, 0.25, 0.2208], ["S", "2e", 0.7673, 0.25, 0.7278]], "relaxed_in": "r²SCAN+rVV10", "starting_structure": "a guess, made by putting other elements into another crystal's structure, and relaxing or resizing it with learned potentials"}, "ground_state": {"method": "r²SCAN+rVV10", "program": "dft", "energy_above_hull_meV_per_atom": 57, "magnetic_order": "none"}, "notes_on_the_results": {"notes": ["Without the coupling, neither edge is a threefold level that lies clear of the other bands, so no split-off energy is given.", "The remaining notes are on the crystal's structure and ground state.", "The crystal lies 57 meV per atom above another structure of this formula, one built by analogy with a form of Gd₃ScS₆, in space group Pnnm."]}, "run_times": {"this_property": ["r²SCAN single point (20 atoms, 24 k-points): 12 s on 4 vCPUs (AMD EPYC).", "r²SCAN single point (20 atoms, 84 k-points): 11 s on 16 vCPUs (AMD EPYC).", "r²SCAN single point with band energies (20 atoms, 24 k-points, bands at 60 k-points): 19 s on 16 vCPUs (AMD EPYC).", "r²SCAN single point with band energies (20 atoms, 24 k-points, bands at 5 k-points): 17 s on 4 vCPUs (AMD EPYC).", "r²SCAN+SOC single point with band energies (20 atoms, 24 k-points, with a search for the band edges over many further k-points): 28 s on 16 vCPUs (AMD EPYC).", "Together these used 17 vCPU-minutes."]}}